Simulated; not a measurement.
{"formula": "LiCuCdF6", "space_group": "P-31c", "property": "effective masses", "method": {"name": "r²SCAN without spin–orbit coupling or phonons, as the bare bands' conductivity masses, averaged over each edge's carriers at 300 K", "program": "The DFT code and BoltzTraP2 26.3.1"}, "notes": ["A carrier's mass is the harmonic mean over directions.", "The distance to the next band is the least at one k-point, among the states within 0.1 eV of the edge.", "The moments are held in their order, which a real crystal may have lost at 300 K. Another order, even of nearly the same energy, can halve or double a heavy mass.", "Values are capped at 50 mₑ. A heavier mass is only rough, and the interpolation's noise can make it far too light.", "Coordinates of k are in the reciprocal axes of the conventional cell.", "The remaining notes are on the crystal's structure and ground state.", "r²SCAN can choose the wrong magnetic order, or give one to a crystal that really has none."], "caution": "Some of these results are doubtful; see the notes after them.", "structure": {"cell": {"a": 5.038, "c": 9.539}, "sites": [["Li", "2c", "1/3", "2/3", 0.25], ["Cu", "2d", "2/3", "1/3", 0.25], ["Cd", "2b", 0, 0, 0], ["F", "12i", 0.0153, 0.3653, 0.6387]], "relaxed_in": "r²SCAN", "starting_structure": "a calculated one from the Alexandria database"}, "values": {"electron_mass_mₑ": 36, "electron_masses_by_direction_mₑ": {"in the ab plane": 24, "along c": "over 50"}, "electron_density_of_states_mass_mₑ": 32, "effective_density_of_conduction_states_at_300_K_per_cm3": 4.6e+21, "conduction_bottom_at": "M", "distance_to_the_next_conduction_band_of_its_spin_eV": 0.05, "hole_mass_mₑ": 6.4, "hole_masses_by_direction_mₑ": {"in the ab plane": 6.5, "along c": 6.1}, "hole_density_of_states_mass_mₑ": 9.5, "effective_density_of_valence_states_at_300_K_per_cm3": 7.4e+20, "valence_top_at": "near k = (0.34, 0.32, 0.18)", "distance_to_the_next_valence_band_of_its_spin_eV": 0.0}, "ground_state": {"method": "r²SCAN", "program": "dft", "energy_above_hull_meV_per_atom": 0, "magnetic_order": "antiferromagnetic"}, "notes_on_the_results": {"notes": ["Electrons, whose edge lies at M: 24.2 mₑ in the ab plane and 860 along c, with a harmonic mean of 35.9. Their density-of-states mass, with all bands and valleys, is 32.5 mₑ. At the edge's own wavevector, the next band of its spin lies 0.09 eV higher. Among the states within 0.1 eV of the edge, that vertical distance falls to about 0.05 eV.", "HSE06 puts the conduction bottom at L, so the electrons' masses may differ from these.", "The gap of these bands, 2.01 eV, is well under HSE06's, 3.78, but HSE06 can overstate the gaps of such compounds, so either may be the nearer.", "The remaining notes are on the crystal's structure and ground state.", "Without a U, the gap in r²SCAN of a compound with moments on an open d shell can be several times too narrow."], "on_the_method": {"known_error": "We have no test on magnets or on bands as narrow as its electrons' and holes', whose masses depend strongly on the functional, and whose real carriers often hop as small polarons."}}, "run_times": {"this_property": ["r²SCAN single point with band energies, 6 runs (18 atoms, 256 k-points, spin-polarised): from 17 s (bands at 2 k-points) to 83 s (bands at 320 k-points) on 16 vCPUs (Intel Xeon), summing to 4.2 min.", "BoltzTraP2, band interpolation and Boltzmann transport (18 atoms, 12 bands, 128 irreducible k-points): 10 s on 4 vCPUs (AMD EPYC).", "Together these used 69 vCPU-minutes."]}}